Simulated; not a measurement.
{"formula": "C12H14N2O6S", "space_group": "C2/c", "property": "electric field gradients and quadrupole couplings", "method": {"name": "r²SCAN+rVV10", "program": "dft", "known_error": "In our tests on 74 crystals, 83 quadrupole couplings of various elements lay typically 10% from the measured ones, and within 25% four times in five, though small ones can be far off."}, "notes": ["The gradients are for atoms at rest. Vzz is the tensor's principal value of largest size. A coupling is the size of eQVzz/h, for the isotope's tabulated quadrupole moment Q (Stone, IAEA, INDC(NDS)-0833, 2021). A site's number counts its element's sites in the structure's order.", "Our tests had no ²H, and no ¹⁴N in a molecule. Where water or a CH₃, NH₃ or NH₄ group turns, a measured coupling is an average, and can be far smaller.", "The remaining notes are on the crystal's structure and ground state.", "In a crystal of molecules, the gap in r²SCAN+rVV10 was typically 35 to 45% narrower than by G₀W₀ in our tests."], "caution": "Some of these results are doubtful; see the notes after them.", "structure": {"cell": {"a": 14.441, "b": 8.75, "c": 11.002, "beta": 109.99}, "sites": [["C", "8f", 0.0308, 0.0997, 0.3148], ["C", "8f", 0.0305, 0.372, 0.3143], ["C", "8f", 0.0621, 0.2356, 0.3811], ["C", "8f", 0.1105, 0.0908, 0.988], ["C", "8f", 0.1883, 0.2947, 0.1241], ["C", "8f", 0.1946, 0.4655, 0.1162], ["H", "8f", 0.054, 0.4796, 0.3638], ["H", "8f", 0.1088, 0.2344, 0.4815], ["H", "8f", 0.123, 0.4818, 0.6001], ["H", "8f", 0.1551, 0.259, 0.1949], ["H", "8f", 0.2213, 0.5001, 0.0386], ["H", "8f", 0.2456, 0.4924, 0.7081], ["H", "8f", 0.2405, 0.2614, 0.854], ["O", "8f", 0.071, 0.2685, 0.7126], ["O", "8f", 0.1249, 0.2405, 0.9967], ["O", "8f", 0.1412, -0.0016, 0.074], ["N", "8f", 0.0545, 0.0505, 0.8614], ["S", "4e", 0, 0.8139, 0.25]], "relaxed_in": "r²SCAN+rVV10", "starting_structure": "a measured one from the Crystallography Open Database"}, "values": {"sites": {"C1": {"Vzz_1e21_V_per_m2": -2.78, "asymmetry": 0.72}, "C2": {"Vzz_1e21_V_per_m2": 2.88, "asymmetry": 0.12}, "C3": {"Vzz_1e21_V_per_m2": 2.49, "asymmetry": 0.6}, "C4": {"Vzz_1e21_V_per_m2": -1.94, "asymmetry": 0.84}, "C5": {"Vzz_1e21_V_per_m2": 5.73, "asymmetry": 0.09}, "C6": {"Vzz_1e21_V_per_m2": 0.9, "asymmetry": 0.33}, "H1": {"Vzz_1e21_V_per_m2": 2.88, "asymmetry": 0.06, "isotope": "2H", "quadrupole_coupling_size_MHz": 0.199, "highest_NQR_line_MHz": 0.153}, "H2": {"Vzz_1e21_V_per_m2": 2.87, "asymmetry": 0.06, "isotope": "2H", "quadrupole_coupling_size_MHz": 0.198, "highest_NQR_line_MHz": 0.152}, "H3": {"Vzz_1e21_V_per_m2": 2.79, "asymmetry": 0.04, "isotope": "2H", "quadrupole_coupling_size_MHz": 0.193, "highest_NQR_line_MHz": 0.146}, "H4": {"Vzz_1e21_V_per_m2": 2.7, "asymmetry": 0.09, "isotope": "2H", "quadrupole_coupling_size_MHz": 0.186, "highest_NQR_line_MHz": 0.144}, "H5": {"Vzz_1e21_V_per_m2": 2.77, "asymmetry": 0.03, "isotope": "2H", "quadrupole_coupling_size_MHz": 0.192, "highest_NQR_line_MHz": 0.145}, "H6": {"Vzz_1e21_V_per_m2": 2.74, "asymmetry": 0.03, "isotope": "2H", "quadrupole_coupling_size_MHz": 0.189, "highest_NQR_line_MHz": 0.143}, "H7": {"Vzz_1e21_V_per_m2": 2.65, "asymmetry": 0.08, "isotope": "2H", "quadrupole_coupling_size_MHz": 0.183, "highest_NQR_line_MHz": 0.141}, "O1": {"Vzz_1e21_V_per_m2": 12.2, "asymmetry": 0.32, "isotope": "17O", "quadrupole_coupling_size_MHz": 7.52, "highest_NQR_line_MHz": 2.21}, "O2": {"Vzz_1e21_V_per_m2": 15.4, "asymmetry": 0.52, "isotope": "17O", "quadrupole_coupling_size_MHz": 9.51, "highest_NQR_line_MHz": 2.72}, "O3": {"Vzz_1e21_V_per_m2": -13.7, "asymmetry": 0.27, "isotope": "17O", "quadrupole_coupling_size_MHz": 8.45, "highest_NQR_line_MHz": 2.5}, "N": {"Vzz_1e21_V_per_m2": -10.4, "asymmetry": 0.19, "Vzz_axis": "at 89° to its shortest bond (to C)", "isotope": "14N", "quadrupole_coupling_size_MHz": 5.13, "highest_NQR_line_MHz": 4.1}, "S": {"Vzz_1e21_V_per_m2": -6.52, "asymmetry": 0.56, "isotope": "33S", "quadrupole_coupling_size_MHz": 10.9, "highest_NQR_line_MHz": 5.75}}}, "ground_state": {"method": "r²SCAN+rVV10", "program": "dft", "energy_above_hull_meV_per_atom": 240, "magnetic_order": "none"}, "notes_on_the_results": {"notes": ["By Löwdin's projections, N's p orbital along the axis of Vzz holds 1.65 electrons, and the two across it 1.21 each on average. These counts move charge from anions to cations, so they compare only between sites with like neighbours, and to about 0.03 electron. In our tests such counts followed large changes of a gradient, but not always those of about 10%.", "Where the asymmetry is near 1, Vzz's sign and axis say little."]}, "run_times": {"this_property": ["r²SCAN+rVV10 single point with electric field gradients (70 atoms, 75 k-points): 45 s on 16 vCPUs (Intel Xeon).", "r²SCAN+rVV10 single point (70 atoms, 75 k-points): 26 s on 16 vCPUs (AMD EPYC).", "Together these used 19 vCPU-minutes."]}}